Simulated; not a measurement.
{"formula": "FeGeSe", "space_group": "P2_1/c", "property": "Seebeck coefficient against doping and temperature", "of": {"carriers": "holes"}, "method": {"name": "Boltzmann equation at a constant relaxation time, on r²SCAN's bands with spin–orbit coupling", "program": "The DFT code and BoltzTraP2 26.3.1", "known_error": "In our tests on 18 doped crystals with gaps under 1 eV in r²SCAN, it missed 76 measured coefficients by 24 μV/K in the median, and nine in ten by under 100."}, "notes": ["BoltzTraP2 interpolated the bands from 262 k-points that symmetry leaves distinct, and misses further points near the edges by about 2 meV.", "The undoped values hang on the gap, and the coefficient above all on the assumption that electrons and holes have the same relaxation time. At 300 K they hold only for a perfect crystal, since a real one's defects can outnumber so few carriers. At 300 K the coefficient can be tens of μV/K off, since the sums count no state over 18 kT from the Fermi level.", "Each mass is that of one parabolic band with as many holes and the same conductivity or Seebeck coefficient. Those are of the holes alone, and count the undoped crystal's own among them.", "The values without an axis are for grains of all orientations side by side. In so low a symmetry the axes are the conductivity's principal ones, which are found anew at each doping and temperature.", "While one sign of carrier conducts, the coefficient depends on how the relaxation time changes with energy, and not on its length. The second set of values has scattering in proportion to the density of states, which in doped crystals missed measurements by more, nearly always falling short, and sometimes had the wrong sign.", "Doping only moves the Fermi level in the static crystal's bands, which is crude at 10²¹ per cm³. Phonon drag and polarons are left out, and whether the crystal can be so doped or so heated isn't calculated."], "caution": "Some of these results are doubtful; see the notes after them.", "values": {"net_doping_per_cm3": [1e+18, 1e+19, 1e+20, 1e+21], "seebeck_coefficient_microvolt_per_K": {"300 K": [756, 558, 361, 168], "600 K": [-168, 153, 411, 226], "900 K": [-144, -124, 94, 257]}, "seebeck_coefficient_with_scattering_by_density_of_states_microvolt_per_K": {"300 K": [709, 516, 319, 130], "600 K": [-399, -261, 336, 191], "900 K": [-274, -271, -183, 198]}, "seebeck_coefficient_by_axis_microvolt_per_K": {"best conducting": {"300 K": [741, 543, 345, 153], "600 K": [-94, 218, 393, 204], "900 K": [-252, -228, 124, 231]}, "second": {"300 K": [778, 580, 381, 184], "600 K": [-365, 320, 432, 240], "900 K": [-113, -105, 219, 272]}, "third": {"300 K": [766, 571, 374, 182], "600 K": [13, -119, 419, 254], "900 K": [-20, 5, -71, 280]}}, "conductivity_over_relaxation_time_1e18_per_ohm_m_s": {"300 K": [0.0083, 0.083, 0.82, 7.8], "600 K": [0.13, 0.12, 0.61, 5.6], "900 K": [1.0, 0.99, 0.95, 4.3]}, "conductivity_over_relaxation_time_by_axis_1e18_per_ohm_m_s": {"best conducting": {"300 K": [0.014, 0.14, 1.3, 12], "600 K": [0.15, 0.16, 0.86, 7.8], "900 K": [1.2, 1.1, 1.1, 5.3]}, "second": {"300 K": [0.0074, 0.074, 0.75, 7.6], "600 K": [0.14, 0.11, 0.63, 6.1], "900 K": [1.1, 1.1, 0.87, 4.8]}, "third": {"300 K": [0.0038, 0.038, 0.38, 3.7], "600 K": [0.092, 0.1, 0.33, 3.1], "900 K": [0.76, 0.76, 0.87, 2.8]}}, "undoped_seebeck_coefficient_microvolt_per_K": {"300 K": -306, "600 K": -202, "900 K": -146}, "undoped_seebeck_coefficient_with_scattering_by_density_of_states_microvolt_per_K": {"300 K": -766, "600 K": -406, "900 K": -275}, "undoped_seebeck_coefficient_by_axis_microvolt_per_K": {"best conducting": {"300 K": -144, "600 K": -138, "900 K": -254}, "second": {"300 K": -686, "600 K": -378, "900 K": -115}, "third": {"300 K": -19, "600 K": -30, "900 K": -23}}, "undoped_conductivity_over_relaxation_time_1e18_per_ohm_m_s": {"300 K": 0.0004, "600 K": 0.13, "900 K": 1.0}, "undoped_conductivity_over_relaxation_time_by_axis_1e18_per_ohm_m_s": {"best conducting": {"300 K": 0.00053, "600 K": 0.16, "900 K": 1.2}, "second": {"300 K": 0.00042, "600 K": 0.15, "900 K": 1.1}, "third": {"300 K": 0.00025, "600 K": 0.092, "900 K": 0.76}}, "undoped_carriers_of_each_sign_per_cm3": {"300 K": 1.5e+16, "600 K": 6.3e+18, "900 K": 6.5e+19}, "fermi_level_below_the_valence_band_top_eV": {"300 K": [-0.17, -0.11, -0.05, 0.02], "600 K": [-0.29, -0.26, -0.15, -0.03], "900 K": [-0.31, -0.31, -0.26, -0.1]}, "conductivity_mass_in_electron_masses": {"300 K": [3.4, 3.4, 3.4, 3.6], "600 K": [4.7, 4.7, 4.7, 5.0], "900 K": [6.3, 6.3, 6.3, 6.6]}, "seebeck_mass_in_electron_masses": {"300 K": [7.7, 7.7, 7.6, 7.2], "600 K": [6.3, 6.3, 6.2, 6.0], "900 K": [5.7, 5.7, 5.7, 5.6]}, "highest_power_factor_over_relaxation_time_1e10_W_per_m_K2_s": {"300 K": 22, "600 K": 29, "900 K": 28}, "doping_at_that_power_factor_per_cm3": {"300 K": 1e+21, "600 K": 1e+21, "900 K": 1e+21}, "seebeck_coefficient_at_that_power_factor_microvolt_per_K": {"300 K": 171, "600 K": 226, "900 K": 257}, "gap_of_these_bands_eV": 0.51}, "structure": {"cell": {"a": 5.797, "b": 6.03, "c": 6.027, "beta": 118.43}, "sites": [["Fe", "4e", 0.2403, 0.005, 0.4981], ["Ge", "4e", 0.3467, 0.6571, 0.6946], ["Se", "4e", 0.1599, 0.1252, 0.8251]], "relaxed_in": "r²SCAN", "starting_structure": "a calculated one from the Alexandria database"}, "ground_state": {"method": "r²SCAN", "program": "dft", "energy_above_hull_meV_per_atom": 215, "magnetic_order": "none"}, "notes_on_the_results": {"notes": ["The undoped crystal's own electrons and holes change the coefficient by 10 μV/K or more up to 10²⁰ per cm³ at 600 K and up to 10²⁰ at 900 K, and the second set's often at heavier doping and lower temperature too. Those values, of which some even have their sign reversed, hang on the gap, and on giving electrons and holes the same relaxation time. r²SCAN usually makes a gap too narrow.", "The bands have a gap of 0.51 eV, against a gap of 0.52 eV without spin–orbit coupling.", "Within 0.3 eV of their top, the valence bands have maxima at the zone-boundary point k = (0, 0.5, 0) (one valley, shared by 2 bands), at a point near k = (0.36, 0, 0.19) (2 valleys, 0.16 eV lower), at the zone-boundary point k = (0, 0.5, 0.5) (one valley, shared by 2 bands, 0.17 eV lower), at Γ (one valley, 0.18 eV lower) and further off at other points. Here k is in the reciprocal axes of the conventional cell. Valleys with a barrier of under 15 meV between them count as one.", "The highest power factor is sought among the dopings of 10¹⁷ to 10²¹ per cm³ that give the coefficient the carriers' own sign, and leave the Fermi level within 0.5 eV of the gap. At 600 and 900 K it is still rising at one of those limits.", "The remaining notes are on the crystal's structure and ground state.", "At its size, the gap in r²SCAN is typically 20 to 40% too narrow, by our tests, and can be under half the real one."]}, "run_times": {"this_property": ["r²SCAN+SOC single point with band energies, 4 runs (12 atoms, 5×5×5 k-mesh): from 15 s (bands at 19 k-points) to 57 s (bands at 107 k-points) on 16 vCPUs, summing to 2.9 min.", "BoltzTraP2, band interpolation and Boltzmann transport (12 atoms, 16 bands, 262 irreducible k-points): 12 s on 4 vCPUs (AMD EPYC).", "BoltzTraP2, band interpolation and search for valleys (12 atoms, 16 bands, 262 irreducible k-points): 6 s on 4 vCPUs (AMD EPYC).", "Together these used 48 vCPU-minutes."]}}